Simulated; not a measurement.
{"formula": "CaMgSbI", "space_group": "R-3m", "property": "refractive index and optical absorption", "method": {"name": "r²SCAN+rVV10 by independent particles, moved to HSE06's gap, without excitons, local fields, phonons or spin–orbit coupling", "program": "dft", "known_error": "In our tests on 54 crystals with direct gaps over 1.2 eV, it missed the refractive index measured below the gap by 3% on average, while Abbe numbers were about a quarter too high, and absorption near the edge was often only half the measured."}, "notes": ["Local fields would lower the index and the absorption most for light polarised perpendicular to its layers. In our tests on four layered semiconductors, that index less the one within the layers was 0.2 to 0.6 too high, so a large birefringence may be half the real one, and a small one many times too small or of the wrong sign. If p, d or f levels of Sb and I form a band edge, spin–orbit coupling mixes them, which can brighten a weak or forbidden transition, though not one that parity forbids, and can shrink the spread between polarisations.", "The onsets share the error of HSE06's gap. In our tests on 150 semiconductors to which it gave 1 to 4 eV, HSE06 missed the measured gap by 0.3 eV on average, and was up to about 1 eV too narrow in ionic ones.", "Coordinates of k are in the reciprocal axes of the conventional cell.", "The remaining notes are on the crystal's structure and ground state.", "The gap in r²SCAN+rVV10 is typically 20 to 30% too narrow, by our tests.", "With spin–orbit coupling a gap in r²SCAN+rVV10 is usually too narrow, so it needn't be nearer the real one than the gap without."], "caution": "Some of these results are doubtful; see the notes after them.", "values": {"refractive_index_at_long_wavelengths": 2.52, "electronic_permittivity": 6.33, "refractive_index_at_589_nm": 2.78, "refractive_index_at_589_nm_by_polarisation": {"across c": 2.81, "along c": 2.73}, "birefringence_at_long_wavelengths": 0.032, "birefringence_at_589_nm": 0.077, "abbe_number": null, "onset_of_direct_absorption_at_1_per_μm_eV": 3.15, "onset_above_band_gap_eV": 1.08, "onset_of_direct_absorption_at_10_per_μm_eV": 3.26, "direct_absorption_at_589_nm_per_μm": 0, "efficiency_of_an_ideal_solar_cell_0.5_μm_thick_by_direct_absorption_percent": 2.6}, "structure": {"cell": {"a": 4.604, "c": 43.21}, "sites": [["Ca", "6c", 0, 0, 0.088], ["Mg", "6c", 0, 0, 0.3106], ["Sb", "6c", 0, 0, 0.378], ["I", "6c", 0, 0, 0.2061]], "relaxed_in": "r²SCAN+rVV10", "starting_structure": "a calculated one from the Alexandria database"}, "ground_state": {"method": "r²SCAN+rVV10", "program": "dft", "energy_above_hull_meV_per_atom": 7, "magnetic_order": "none"}, "notes_on_the_results": {"notes": ["Every transition is moved up by 0.17 eV, which makes the least direct gap 2.75 eV, as in HSE06. The band gap in HSE06 is 2.07 eV, and without phonons nothing is absorbed between the two.", "The transition across r²SCAN+rVV10's least direct gap, at the zone-boundary point k = (0, 0.5, 1), is forbidden or nearly so: its Kane energy 2|p|²/m is under 0.01 eV. The first transition at that point whose mean Kane energy is 1 eV or more lies 0.64 eV higher.", "Direct absorption that is under 1 per μm, but can still matter in a thick piece, begins at the least direct gap of 2.75 eV.", "Some polarisation reaches 1 per μm at 3.14 eV, and at 3.34 eV all of them do, a spread of 0.20 eV. By axis, it is first reached at 3.14 eV across c and 3.34 eV along c.", "Up to 10 eV, the mean ε₂, smoothed by 0.1 eV, has peaks of 12 at 3.6 eV and 15 at 4.7 eV.", "The mean index rises by 0.2643 from 656 to 486 nm, for an Abbe number of 6.8, which doesn't count, since with phonons the crystal would absorb some of that light across its indirect gap.", "Sunlight (AM1.5G) offers 13.0 mA/cm² above the band gap of 2.07 eV, of which a film 500 nm thick on a mirror, with no reflection at its front, absorbs 1.6 by direct transitions. With only the radiative loss of a perfect absorber with that gap, a film's efficiency would be 2.6%. With so indirect a gap a real film also absorbs with a phonon's help, as silicon does, and could be far more efficient.", "Spin–orbit coupling, which is left out, narrows the least direct gap by 0.22 eV, and may move the onsets by as much."]}, "run_times": {"this_property": ["HSE06 single point with band energies (8 atoms, 49 k-points, bands at 3 k-points): 19 s on 16 vCPUs (AMD EPYC).", "r²SCAN+rVV10 single point with independent-particle optics (8 atoms, 100 k-points, 108 bands, k·p interpolation between the k-points): 40 s on 4 vCPUs (AMD EPYC).", "r²SCAN+rVV10 single point with independent-particle optics (8 atoms, 100 k-points, 1 k-point for the optics, 30 empty bands): 21 s on 4 vCPUs (AMD EPYC).", "Together these used 9.1 vCPU-minutes."]}}